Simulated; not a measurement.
{"formula": "Fe2PtAl", "space_group": "F-43m", "property": "optical response and colour of a metal", "method": {"name": "r²SCAN", "program": "dft", "known_error": "In our tests on 21 metals, its reflectance near 633 nm missed the measured one by 4 percentage points in the median, but by 19 to 28 in copper, TiN and AuAl₂, and in an earlier test by 38 in VN."}, "notes": ["The spectrum is that of independent particles, without local fields or spin–orbit coupling. The free electrons' damping isn't calculated, but taken as 0.1 eV. The transitions between bands are smeared by 0.1 eV, and their lifetimes, which would smooth peaks and dips, are left out.", "A reflectance is a flat surface's at normal incidence, and the colour is that of its mirror reflection in daylight. They and ε are means over polarisations. The film is free-standing and has that mean ε, and the sunlight is AM1.5G. The sphere is far smaller than the wavelength, and a value for a range is a mean over photon energy. The dip is the lowest clear local minimum from 390 to 750 nm, and its place is only rough.", "These are the figures of the magnetic order that is given, and can change much with that order. The plasma energy and colour can be far off if the moments are false.", "The lowest plasmon is taken as the first energy at which ε₁ rises through zero with an ε₂ under 2, or under 5 if that zero is sharp. The strongest peak of energy loss can lie far higher. Over 8 eV ε₁ often grazes zero, so the plasmon can be many eV wide, and another zero could have counted. Its energy hasn't been tested against measurement.", "The remaining notes are on the crystal's structure and ground state.", "r²SCAN puts the magnetic metals Cr, Fe and Co too low in energy beside many of their compounds, so one that has been made can seem unstable, most of all where that element is among its competing phases.", "r²SCAN can give a metal moments that are too large, or that the real one lacks, and can choose the wrong order."], "structure": {"cell": {"a": 5.937}, "sites": [["Fe", "4a", 0, 0, 0], ["Fe", "4c", 0.25, 0.25, 0.25], ["Pt", "4b", 0.5, 0.5, 0.5], ["Al", "4d", 0.75, 0.75, 0.75]], "relaxed_in": "r²SCAN", "starting_structure": "a calculated one from the Open Quantum Materials Database"}, "values": {"unscreened_plasma_energy_of_free_electrons_eV": 5.87, "lowest_plasmon_eV": 18.03, "interband_onset_eV": null, "reflectance_percent": {"450 nm": 47, "550 nm": 52, "633 nm": 60, "650 nm": 60}, "permittivity_at_633_nm": {"ε1": -5.9, "ε2": 19}, "dip_in_reflectance": {"wavelength_nm": 460, "reflectance_percent": 46}, "interband_ε2": {"0.5 eV": 31, "0.75 eV": 20, "1 eV": 12, "1.25 eV": 21, "1.5 eV": 26, "2 eV": 17, "3 eV": 13, "5 eV": 7.3}, "plasmonic_quality_−ε1/ε2_at_633_nm": 0.31, "colour_CIELAB": {"L*": 78, "a*": 4, "b*": 5, "C*": 6}, "sunlight_absorbed_by_an_opaque_piece_percent": 40, "daylight_through_a_10_nm_film_percent": 28, "absorption_of_a_small_sphere_in_water_um2_per_um3": {"400 to 700 nm": 17, "700 to 1350 nm": 6.0}, "mean_interband_ε2_from_800_to_2500_nm": 20}, "ground_state": {"method": "r²SCAN", "program": "dft", "energy_above_hull_meV_per_atom": 75, "magnetic_order": "ferromagnetic"}, "notes_on_the_results": {"notes": ["The mean ε₁ first rises through zero at 1.19 eV, but with an ε₂ of 20 that is too damped to count as a plasmon. The lowest zero that is sharp, or has little loss, is the plasmon at 18.03 eV.", "Up to 8 eV, the mean ε₂ of the transitions between bands has local peaks of 26 at 1.5 eV and 8.9 at 7.4 eV. It is already over 1 at 0.3 eV, the lowest energy that is looked at, so no onset is given. A clear window, in which it stays under 1 just above the plasmon, is looked for only where the plasmon lies under 5 eV.", "The absorption of a small sphere of it in water has no strong, clear peak between 0.5 and 5 eV, but rises to 51 μm² per μm³ by 5 eV. The sphere's plasmon needs ε₁ near −3.5 and a small ε₂."]}, "run_times": {"this_property": ["r²SCAN single point with independent-particle optics (4 atoms, 16×16×16 k-mesh, 64 bands, k·p interpolation between the k-points, spin-polarised): 60 s on 4 vCPUs (AMD EPYC)."]}}